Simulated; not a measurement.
{"property": "capture of carriers at a defect's level", "host": "monoclinic ZrO₂", "formula": "ZrO2", "space_group": "P2_1/c", "defect": "Te on a site of O", "symbol": "Te_O", "level": "(+5/+4)", "lies_on": "site 1 of O's 2 kinds (4 Zr at a mean 2.21 Å in the crystal)", "method": "Every value is calculated by DFT, and not measured, in our plane-wave PAW DFT code. Each is under its method's name: the screened hybrid HSE06; DD-r²SCAN, which is r²SCAN with a share of 1/ε∞ = 0.206 of unscreened exact exchange; the middle-range hybrid HISS; or plain r²SCAN, whose gap is too narrow. The cell has 144 sites, on r²SCAN's lattice, with one mean-value k-point and smooth cutoffs centred on 510 eV (HSE06 and HISS) and 540 eV (DD-r²SCAN and r²SCAN). Each charge's start came from a search of many sites, shapes and spins in r²SCAN and HSE06. HSE06 relaxed those starts. To find two states that a downhill path joins, one charge's structure is then given the other charge and relaxed. Each method relaxed both states at those spins, and followed each along the line through the minima, with closed shells kept unpolarised. Lower electronic states were searched for at both minima's structures, and not at the other points. The points take a looser SCF tolerance than the default, which moved a test's energy by under 0.2 meV. Where the carrier leaves its orbital on the defect, the difference of the two curves is extended as a straight line. Levels have Kumagai and Oba's correction (Phys. Rev. B 89, 195205), and count from that method's own band edges. The ions beyond the cell are added, as a second vibration that a point charge displaces, to the relaxation energies, Huang–Rhys factors, light, barriers and cross-sections. Cross-sections follow Alkauskas, Yan and Van de Walle (Phys. Rev. B 90, 075202), on each method's anharmonic curves. All take HSE06's electron–phonon coupling with the bands within 26 meV of the edge, uncorrected for the cell's charge, and a point charge's Sommerfeld factor at HSE06's harmonic mean mass. That analysis is by our own code. There is no spin–orbit coupling, dispersion term, vibrational entropy or narrowing of the gap by vibrations.", "lab_check": {"result": "This kind missed most of the marks that were set before it was compared with measurements. Only its levels passed. The figures are HSE06's, mostly for Si, Ge and GaN, and no gate oxide or silicon nitride was checked.", "levels": "Passed in HSE06 and DD-r²SCAN, and missed in the other two. 55 of 57 were found, and missed by 0.13 eV on average (10% of the gap), and by up to 0.67. DD-r²SCAN's missed by 0.13, HISS's by 0.18 and r²SCAN's by 0.28. Differences within a host missed by 0.14 eV, which is 90% of their mean size, though those over 0.2 eV had the right sign in 93% of pairs. The only three in oxides (Ga₂O₃ and ZnO) were all about 0.4 eV too shallow (34 to 71% of their depth). HSE06's gaps of GaN and AlN are 8% too narrow, and the other hybrids' 5 to 16% too wide. Oxides' gaps may be further off.", "relaxation_energies": "Missed. 20 were too large by 0.17 eV on average (53% of the measured mean), as an offset and not a factor, and the other hybrids' were larger still. In GaN about 0.07 eV of that comes from how the measured ones are defined. Changes within a host were good to 28%, and those over 0.1 eV had the right sign in 96% of pairs. Ten phonon energies were 37% too low, largely as they leave out the ions beyond the cell.", "light": "Missed. All 16 energies were too low, by 0.45 eV on average (17%; DD-r²SCAN's missed by 12% and HISS's by 11%) and by up to 1.3 in ZnO, though changes over 0.2 eV within a host all had the right sign. Ten widths in GaN were within 11% on average, but their order was unreliable.", "cross_sections": "Missed badly. 30 of 44 got a value. The 16 that release under three times their relaxation energy were off by a median factor of 10, and by up to 10⁵. The other 14 were off by a median factor of about 6,000, and by up to 10¹⁰ or more, nearly all too low, as were all 7 at attractive centres.", "barriers": "Missed. The cross-sections' own had a value for only 11, which missed by 0.02 eV on average, or as much as their size. Of the 16 classical barriers on the curves, 8 were under 0.1 eV, and the rest were 0.12 to 2.3 eV. So a high barrier or a small cross-section here doesn't show that the real capture is slow."}, "known_error": "A random sample, of 69 levels of 25 defects, was repeated in HSE06 in a cell about twice as large, at one k-point. In gaps over 2 eV the levels moved by 0.3% of the gap on average, the relaxation energies by 1.5% of their mean and the barriers by 5% of theirs. In narrower gaps those were 1.3%, 7% and 27%, the last mostly in a few cases. Cross-sections typically moved under twofold, but at worst by over 10⁵ (in Ge). By the later, fuller set of those repeats, about one in nine distances between the minima, and one in seven Huang–Rhys factors, moved by 10% or more. Searching 26 crossings in all coordinates changed their barriers by about 20% of their mean, and lowered 5 by over 0.1 eV. In a small cell, VASP's HSE06 repeated 172 sums of the two relaxation energies to 0.3% of their mean in the wider gaps, and to 0.5% in the narrower. In one more it ended in another electronic state, and was 55% higher. A barrier that rests on an extended curve is rough. Searching 47 defects again, with three times the random moves, found a state that was over 0.1 eV lower at 5 of their 154 stable charges (3%), all in oxides.", "definitions": "Q is the mass-weighted distance along the straight line from the higher charge's minimum (x = 0) to the lower's (x = 1). A charge's relaxation energy is its energy at the other's structure above its own minimum. Its phonon energy is from the cell's curvature along Q about that minimum, and its Huang–Rhys factor counts the phonons in its relaxation. A barrier on the curves is the least classical energy at which the two states meet, with the carrier at its band's edge. Tunnelling or a crossing off the line can make a real activation energy far lower, and a repulsive centre's field adds to it. Marcus's is (released − λ)²/4λ, for the mean relaxation energy λ, where the two are within twofold. A capture is inverted if it releases more than the final charge's relaxation energy. Light's energies are vertical ones, between the level and that band's edge. They're given where they lie in the gap and both charges keep the carrier on the defect, and don't show that it glows. A width is at half height, for a Gaussian. It takes one vibration along the line for all those in the cell, and so is narrower than they would give wherever soft and stiff ones both take part. A cross-section is for direct capture by many phonons alone, into one final structure, and is the coefficient over √(3kT/m), with the density-of-states mass. It leaves out capture through excited or hydrogen-like states, other vibrations, Auger capture and light, so a real one can be far larger. The carrier is taken to be in its band, though many oxides trap holes by themselves. A host's atom between the sites, with an empty site beside it, has sometimes just swung aside by about 1 Å, with its bonds whole. A small v is a vacancy.", "notes_with_values_in_HSE06_unless_they_name_another_method": ["In this host HSE06 traps a hole with no defect, about 0.18 eV from its band's edge. So a defect binds one only by as much as its level is deeper than that.", "Some of these results are doubtful; see the notes after them."], "band_gap_eV": {"HSE06": 5.29, "DD-r²SCAN": 6.01, "HISS": 6.14, "r²SCAN": 4.15}, "level_above_valence_band_eV": {"HSE06": 0.85, "DD-r²SCAN": 1.2, "HISS": 1.25, "r²SCAN": 0.25}, "distance_between_the_minima_u½Å": {"HSE06": 3.07, "DD-r²SCAN": 3.23, "HISS": 3.27, "r²SCAN": 2.9}, "longest_move_of_an_atom_Å": {"HSE06": 0.19, "DD-r²SCAN": 0.21, "HISS": 0.21, "r²SCAN": 0.18}, "part_of_each_relaxation_energy_from_ions_beyond_the_cell_eV": 0.27, "states": [{"charge": 5, "net_spin_μB": 1, "structure_in_HSE06": "One Zr lies between the sites, with 6 O at 1.98 to 2.21 Å and 1 Te at 2.77 Å. One Te lies between the sites, with 3 O at 1.87 to 2.16 Å and 4 Zr at 2.77 to 3.23 Å. A 7-fold site of Zr is empty, 1.72 Å from the Zr and 1.16 Å from the Te. A 4-fold site of O is empty, 3.58 Å from the Zr and 1.42 Å from the Te. The two empty sites are 2.27 Å apart. Those two atoms are 2.77 Å apart.", "relaxation_energy_eV": {"HSE06": 0.87, "DD-r²SCAN": 0.92, "HISS": 0.98, "r²SCAN": 0.76}, "phonon_energy_meV": {"HSE06": 25, "DD-r²SCAN": 25, "HISS": 26, "r²SCAN": 24}, "Huang_Rhys_factor": {"HSE06": 27.0, "DD-r²SCAN": 29.0, "HISS": 30.0, "r²SCAN": 23.0}}, {"charge": 4, "net_spin_μB": 0, "structure_in_HSE06": "One Zr lies between the sites, with 6 O at 2.00 to 2.28 Å and 1 Te at 2.69 Å. One Te lies between the sites, with 3 O at 1.90 to 2.46 Å and 4 Zr at 2.69 to 3.30 Å. A 7-fold site of Zr is empty, 1.63 Å from the Zr and 1.14 Å from the Te. A 4-fold site of O is empty, 3.49 Å from the Zr and 1.42 Å from the Te. The two empty sites are 2.27 Å apart. Those two atoms are 2.69 Å apart.", "relaxation_energy_eV": {"HSE06": 1.07, "DD-r²SCAN": 1.14, "HISS": 1.21, "r²SCAN": 0.96}, "phonon_energy_meV": {"HSE06": 26, "DD-r²SCAN": 26, "HISS": 27, "r²SCAN": 26}, "Huang_Rhys_factor": {"HSE06": 34.0, "DD-r²SCAN": 36.0, "HISS": 38.0, "r²SCAN": 30.0}}], "electron_capture": {"reaction": "Te_O(+5) + e⁻ → Te_O(+4)", "centre": "attractive", "energy_released_eV": {"HSE06": 4.44, "DD-r²SCAN": 4.81, "HISS": 4.89, "r²SCAN": 3.91}, "barrier_on_the_curves_eV": {"HSE06": "over 2.5", "DD-r²SCAN": "over 2.5", "HISS": "over 2.5"}, "Marcus's_barrier_eV": {"HSE06": "over 2.5", "DD-r²SCAN": "over 2.5", "HISS": "over 2.5", "r²SCAN": "over 2.5"}, "emitted_light_eV": {"HSE06": 3.37, "DD-r²SCAN": 3.68, "HISS": 3.67, "r²SCAN": 2.95}, "its_width_at_0_K_eV": {"HSE06": 0.51, "DD-r²SCAN": 0.52, "HISS": 0.53, "r²SCAN": 0.49}, "absorbed_light_that_frees_the_carrier_eV": {"DD-r²SCAN": 5.73, "HISS": 5.87}, "doubts_on_the_cross_section": "In HSE06 the capture releases over three times its relaxation energy, where one vibration gives far too little, and other routes usually take over. An attractive centre often captures much faster through its hydrogen-like states.", "direct_multiphonon_cross_section_at_300_K_cm²": {"HSE06": "under 1e-24", "DD-r²SCAN": "under 1e-24", "HISS": "under 1e-24", "r²SCAN": "under 1e-24"}, "in_HSE06": {"coupling_eV_per_u½Å": 0.0002, "coupling_taken_at": "Te_O(+4)", "Sommerfeld_factor_at_300_K": 49.0}}, "hole_capture": {"reaction": "Te_O(+4) + h⁺ → Te_O(+5)", "centre": "repulsive", "energy_released_eV": {"HSE06": 0.85, "DD-r²SCAN": 1.2, "HISS": 1.25, "r²SCAN": 0.25}, "barrier_on_the_curves_eV": {"HSE06": 0.0, "DD-r²SCAN": 0.03, "HISS": 0.03}, "Marcus's_barrier_eV": {"HSE06": 0.0, "DD-r²SCAN": 0.01, "HISS": 0.01, "r²SCAN": 0.11}, "emitted_light_eV": {"DD-r²SCAN": 0.28, "HISS": 0.27}, "absorbed_light_that_frees_the_carrier_eV": {"HSE06": 1.92, "DD-r²SCAN": 2.33, "HISS": 2.46, "r²SCAN": 1.2}, "doubts_on_the_cross_section": "A point charge overstates the repulsion of so heavy or weakly screened a carrier.", "direct_multiphonon_cross_section_at_300_K_cm²": {"HSE06": 4.3e-23, "DD-r²SCAN": 2.4e-23, "HISS": 2.6e-23, "r²SCAN": "under 1e-24"}, "its_range_among_the_hybrids_in_decades": 0.3, "in_HSE06": {"coupling_eV_per_u½Å": 0.01, "coupling_taken_at": "Te_O(+5)", "Sommerfeld_factor_at_300_K": 9.4e-09, "coefficient_at_300_K_cm³_per_s": 2.8e-16, "cross_section_cm²": {"150 K": "under 1e-24", "450 K": 5.1e-22}, "its_activation_energy_near_300_K_eV": 0.17}}, "agreement_between_methods": {"the_level_lies": {"in the gap's lower half": "HSE06, DD-r²SCAN, HISS and r²SCAN"}, "the_lower_barrier_on_the_curves_is": {"the hole's": "HSE06, DD-r²SCAN, HISS and r²SCAN"}, "the_electron's_capture_is": {"inverted": "HSE06, DD-r²SCAN, HISS and r²SCAN"}, "the_hole's_capture_is": {"not inverted": "HSE06 and r²SCAN", "inverted": "DD-r²SCAN and HISS"}, "range_of_λ_among_the_hybrids_as_percent_of_its_mean": 12}, "atoms_in_HSE06": {"orbital_that_takes_the_carrier": "By Löwdin's projections at x = 0.5 and one k-point, which can make like atoms differ, it has 41% on Te1 (mostly p), 8% on O4 (mostly p), 6% on Zr1 (mostly d), 6% on O2 (mostly p) and 5% on O1 (mostly p), and 2% on the half of the atoms that is furthest from the defect.", "bonds_and_near_distances_that_change_most_Å_from_+5_to_+4": ["O4–Te1 2.156 → 2.455", "O11–Zr1 2.991 → 3.168", "Zr7–Te1 3.878 → 3.724", "Zr4–Te1 3.019 → 2.881", "Zr6–O4 2.240 → 2.112", "Zr5–Te1 3.182 → 3.301"], "columns": "atom | place at x = 0, in Å from the defect's middle | move to x = 1, in Å | moments at x = 0 and 1, in μB | Bader charges likewise", "nearest_atoms": ["Te1 | -0.14 0.14 0.85 | -0.16 0.09 -0.05 | 0.40 0.00 | 1.75 1.29", "Zr1 | 0.98 0.31 -1.68 | 0.01 -0.03 0.12 | 0.07 0.00 | 2.55 2.54", "O1 | 0.93 1.22 1.93 | -0.05 0.00 -0.02 | 0.04 0.00 | -1.26 -1.28", "O2 | -1.42 1.63 0.98 | -0.12 0.09 0.02 | 0.08 0.00 | -1.30 -1.31", "O3 | 1.37 2.10 -0.93 | 0.01 0.04 -0.01 | 0.04 0.00 | -1.29 -1.31", "O4 | 1.79 -0.49 0.13 | 0.13 -0.04 -0.02 | 0.10 0.00 | -1.31 -1.34", "O5 | -0.56 -1.05 -1.58 | -0.01 -0.02 -0.12 | 0.06 0.00 | -1.36 -1.38", "O6 | 1.72 1.18 -3.40 | -0.03 -0.04 0.03 | 0.01 0.00 | -1.36 -1.37", "O7 | 2.17 -1.22 -2.41 | -0.01 -0.01 -0.01 | 0.00 0.00 | -1.37 -1.37", "O8 | -2.98 -0.58 0.32 | -0.01 0.02 -0.04 | 0.00 0.00 | -1.35 -1.35", "O9 | -0.83 1.54 -2.00 | -0.03 0.01 0.02 | 0.02 0.00 | -1.36 -1.37", "O10 | -1.33 -3.24 0.82 | 0.00 0.02 -0.01 | 0.00 0.00 | -1.41 -1.41", "Zr2 | -0.25 -2.58 2.59 | -0.01 0.03 -0.02 | 0.02 0.00 | 2.69 2.69", "Zr3 | -2.23 -2.16 -0.73 | 0.01 0.01 -0.03 | 0.00 0.00 | 2.74 2.73", "Zr4 | -2.82 0.18 2.24 | 0.03 -0.02 0.02 | 0.02 0.00 | 2.68 2.65", "O11 | -0.11 -0.98 -4.15 | -0.01 -0.03 -0.08 | 0.00 0.00 | -1.40 -1.39", "Zr5 | 2.80 0.13 2.07 | -0.04 -0.01 -0.03 | 0.00 0.00 | 2.74 2.75", "Zr6 | 3.09 -2.15 -0.62 | 0.01 0.02 0.01 | 0.01 0.00 | 2.75 2.75", "Zr7 | -2.09 3.15 -0.64 | 0.00 0.02 -0.01 | 0.01 0.00 | 2.76 2.76"]}, "curves_in_HSE06": {"columns": "x | Q in u½Å | the cell's energy in eV above its own minimum, of Te_O(+5) | of Te_O(+4). Brackets mark a point that the curve leaves out, as one charge's electrons are changing their state there or before it, and a dash one that wasn't obtained.", "points": ["-1.54 | -4.73 | 2.659 | 6.065", "-1.21 | -3.70 | 1.450 | 4.344", "-0.85 | -2.61 | 0.643 | 2.922", "-0.46 | -1.41 | 0.168 | 1.752", "0.00 | 0.00 | 0.000 | 0.799", "0.25 | 0.77 | 0.042 | 0.444", "0.50 | 1.54 | 0.161 | 0.196", "0.75 | 2.30 | 0.349 | 0.049", "1.00 | 3.07 | 0.600 | 0.000", "1.42 | 4.37 | 1.160 | 0.138", "1.88 | 5.78 | (1.941) | 0.599", "2.84 | 8.72 | – | 2.602"]}, "host_crystal": {"primitive_cell_Å": ["5.1534 0.0000 -0.0098", "0.0000 5.2249 0.0000", "-0.8617 0.0000 5.2606"], "supercell_matrix": [[-1, -2, -1], [1, -2, 1], [-2, 1, 1]], "nearest_image_Å": 12.5, "means_over_directions_in_r²SCAN": {"optical_permittivity": 4.86, "static_permittivity": 20.1, "mean_longitudinal_optical_phonon_meV": 87}, "masses_of_one_band_and_valley_in_HSE06": {"electron": {"density_of_states": 3.1, "harmonic_mean": 1.4}, "hole": {"density_of_states": 3.3, "harmonic_mean": 2.6}}}, "notes_on_the_results": {"notes_with_values_in_HSE06_unless_they_name_another_method": ["This Te_O(+5) lies 0.19 eV above the lowest that was found at that charge, and so is metastable. The level between the two charges' lowest states is at 1.04 eV from the valence band's edge.", "In Te_O(+5), Te has left its site.", "Te_O(+5) is never the lowest charge (a negative U), by at least 0.23 eV: +6 and +4 are equal at 1.27 eV from the valence band's edge.", "In Te_O(+4), Te has left its site.", "In HSE06, DD-r²SCAN, HISS and r²SCAN the charge correction of Te_O(+5) is large or fits poorly, so the level is less sure.", "In HSE06, DD-r²SCAN and HISS the charge correction of Te_O(+4) is large or fits poorly, so the level is less sure."]}, "run_times": ["HSE06 relaxation and search for lower electronic states in our DFT code, 4 runs (144 atoms): 25 to 34 s each on one H200.", "HSE06 in our DFT code: both charges' relaxations, the points of both curves, and the searches for lower electronic states (144 atoms): 206 s on one H200.", "HSE06 relaxation of the perfect supercell, and band edges in the primitive cell, in our DFT code (144 atoms): 16 s on one H200.", "HSE06 electron–phonon couplings with the band edges in our DFT code (144 atoms): 124 s on one H200.", "DD-r²SCAN in our DFT code: both charges' relaxations, the points of both curves, and the searches for lower electronic states (144 atoms): 226 s on one H200.", "DD-r²SCAN relaxation of the perfect supercell, and band edges in the primitive cell, in our DFT code (144 atoms): 24 s on one H200.", "HISS in our DFT code: both charges' relaxations, the points of both curves, and the searches for lower electronic states (144 atoms): 232 s on one H200.", "HISS relaxation of the perfect supercell, and band edges in the primitive cell, in our DFT code (144 atoms): 33 s on one H200.", "r²SCAN in our DFT code: both charges' relaxations, the points of both curves, and the searches for lower electronic states (144 atoms): 644 s on 32 vCPUs (AMD EPYC).", "r²SCAN relaxation of the perfect supercell, and band edges in the primitive cell, in our DFT code (144 atoms): 12 s on 32 vCPUs (AMD EPYC)."]}